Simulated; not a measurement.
{"formula": "TmFe2O4", "space_group": "R-3m", "property": "surface energy and work function", "of": {"face": "(1 0 -1 7)", "termination": "O, with half a plane of Fe at 0.85 Å and O at 1.89 Å beneath it as cut"}, "method": {"name": "r²SCAN on a slab", "program": "our DFT code", "known_error": "In our r²SCAN tests on four faces of Fe and Ni, work functions were 0.25 to 1.0 eV too low, and Fe's mean surface energy matched measurement; other magnets' are untested."}, "notes": ["The slab was started in the crystal's magnetic order, and no other was tried at the face.", "The surface stress is rough: in our test on one face of a metal, it went from 0.8 to 1.9 N/m with the mesh and the thickness.", "The moments are sizes, for each element's outermost atoms, however deep those lie. Each is within a sphere whose radius is about 0.4 of its atom's shortest bond, so a change in that bond at the face changes the value by that alone.", "The cut isn't flat, but goes round some atoms.", "The cut breaks 16.2 Fe–O (1.99 to 2.13 Å) and 5.4 Tm–O (2.23 Å) bonds per nm², for the two new faces together.", "The slab's atoms weren't shaken in DFT, so any distortion that orders the orbitals at the face may have been missed. In our tests with a U on six faces whose ions have a choice of orbitals, shaking lowered two surface energies, by 12 and 23%.", "The slab is bare and stoichiometric. A learned potential (PET-OMat) chose its cut and starting positions, from which r²SCAN relaxed it, with its middle held. A reconstruction may have been missed, and no other thickness was tried.", "The remaining notes are on the crystal's structure and ground state.", "Tm is calculated as trivalent, with its 4f electrons held in the core, so their moment and levels are left out. Its PAW file is pslibrary's, regenerated with an added f projector that was set by agreement with VASP.", "Without a U, r²SCAN can turn an insulating oxide or halide with moments into a metal.", "r²SCAN can give a metal moments that are too large, or that the real one lacks, and can choose the wrong order.", "r²SCAN puts the magnetic metals Cr, Fe and Co too low in energy beside many of their compounds, so this crystal's energy above the hull may be too high."], "caution": "Some of these results are doubtful; see the notes after them.", "structure": {"cell": {"a": 3.434, "c": 24.776}, "sites": [["Tm", "3a", 0, 0, 0], ["Fe", "6c", 0, 0, 0.2127], ["O", "6c", 0, 0, 0.1269], ["O", "6c", 0, 0, 0.2918]], "relaxed_in": "r²SCAN", "starting_structure": "a calculated one from the Materials Project", "slab": {"atoms": 70, "thickness_A": 11.4, "surface_cell": {"a": 6.89, "b": 10.88, "gamma": 98.8}}}, "values": {"surface_energy_J_per_m2": 1.01, "work_function_eV": 4.18, "tensile_surface_stress_averaged_over_directions_N_per_m": 1.5, "outer_atoms_move_out_from_slab_middle_A": {"O": -0.43}, "moment_within_spheres_of_topmost_atoms_μB": {"Fe": 3.52}, "their_moment_within_spheres_in_the_crystal_μB": {"Fe": 3.55}}, "ground_state": {"method": "r²SCAN", "program": "our DFT code", "energy_above_hull_meV_per_atom": 46, "magnetic_order_without_4f_moments": "antiferromagnetic", "kind_of_order_is_decided_in_this_method": false}, "notes_on_the_results": {"notes": ["Relaxed in a learned potential, the crystal itself gains a little by distorting, which may have lowered this surface energy by up to 0.08 J/m².", "In r²SCAN+U (U = 2.5 eV on Fe) the crystal is a metal. Here it's relaxed and cut without the U, which our slabs keep only for closed shells, or for magnets with a clear gap. The slab's d or f electrons may still have settled in other orbitals than the crystal's, which isn't checked directly.", "The remaining notes are on the crystal's structure and ground state.", "The magnetic order is undecided, since the states that were compared may fill their orbitals differently.", "In its magnetic order, a distortion strains the crystal by up to 0.8% and shifts atoms by up to 0.08 Å, which is averaged out in the structure that is given."]}, "run_times": {"this_property": ["The learned potential PET-OMat, first guess at the structure, which DFT may not use (14 atoms): 7 s on 4 vCPUs (AMD EPYC).", "The learned potential PET-OMat, screening and relaxations of candidate slabs, 5 runs: from 51 s (at most 96 atoms, 1 face) to 2.6 min (at most 96 atoms, 11 faces) on 16 vCPUs (AMD EPYC), summing to 7.5 min.", "Our DFT code, r²SCAN relaxation in a fixed cell, 3 runs (spin-polarised, cell with vacuum, 9 steps): from 2.5 min (28 atoms, 44 k-points) to 11 min (70 atoms, 24 k-points) on 16 vCPUs (Intel Xeon), summing to 23 min.", "Our DFT code, r²SCAN single point, 6 runs (spin-polarised): from 89 s (14 atoms, 1,248 k-points) to 5.9 min (70 atoms, 40 k-points, cell with vacuum) on 16 vCPUs (Intel Xeon), summing to 18 min.", "Together these used 13 vCPU-hours.", "These runs were for 3 cuts of its faces together."]}}